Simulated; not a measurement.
{"formula": "C10H14MnN8O2", "space_group": "P-1", "property": "band gap", "method": {"name": "HSE06, without phonons or spin–orbit coupling", "program": "dft", "known_error": "We have no test on such salts of divalent manganese, and in our tests on ten ionic halides without moments, to which it gave 4 to 6 eV, HSE06 was 1.1 to 2.6 eV narrower than the measured band gap."}, "notes": ["Whether the gap is direct is judged in the zone of the magnetic cell, which is twice as large as the crystal's primitive cell and folds its bands.", "Excitations within a partly filled d shell can absorb light far below this gap.", "The remaining notes are on the crystal's structure and ground state.", "r²SCAN+rVV10 can choose the wrong magnetic order, or give one to a crystal that really has none."], "values": {"band_gap_eV": 5.23, "gap_type": "direct", "least_direct_gap_eV": 5.23}, "structure": {"cell": {"a": 6.258, "b": 7.392, "c": 8.09, "alpha": 99.92, "beta": 104.8, "gamma": 103.12}, "sites": [["Mn", "1a", 0, 0, 0], ["C", "2i", 0.1485, 0.8062, 0.535], ["C", "2i", 0.2075, 0.634, 0.9068], ["C", "2i", 0.2476, 0.3314, 0.871], ["C", "2i", 0.423, 0.6853, 0.4059], ["C", "2i", 0.453, 0.1246, 0.2914], ["O", "2i", 0.2485, 0.1277, 0.2636], ["N", "2i", 0.1607, 0.771, 0.964], ["N", "2i", 0.2365, 0.1774, 0.8934], ["N", "2i", 0.2684, 0.4946, 0.8317], ["N", "2i", 0.3816, 0.7931, 0.5564], ["H", "2i", 0.0295, 0.6635, 0.5077], ["H", "2i", 0.0955, 0.8698, 0.4245], ["H", "2i", 0.1421, 0.8947, 0.6546], ["H", "2i", 0.3233, 0.5347, 0.3735], ["H", "2i", 0.3945, 0.3044, 0.5627], ["H", "2i", 0.3696, 0.7431, 0.2914], ["H", "2i", 0.5103, 0.0497, 0.1891]], "relaxed_in": "r²SCAN+rVV10", "starting_structure": "a measured one from the Crystallography Open Database"}, "ground_state": {"method": "r²SCAN+rVV10", "program": "dft", "energy_above_hull_meV_per_atom": 222, "band_gap_eV": 3.33, "magnetic_order": "antiferromagnetic"}, "notes_on_the_results": {"notes": ["The remaining notes are on the crystal's structure and ground state.", "Its volume ends 7% smaller than in the measured structure from which it began. The calculation leaves out thermal and zero-point expansion."]}, "run_times": {"this_property": ["HSE06 single point with band energies (70 atoms, 12 k-points, bands at 6 k-points, spin-polarised): 78 s on 32 vCPUs (AMD EPYC)."]}}